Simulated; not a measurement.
{"material": "Cd(0001) on Si₂N₂O(010) (sinoite structure)", "family": "metal films on covalent crystals", "design": {"metal": "Cd(0001)", "substrate": "Si2N2O(010)"}, "interface": "Cd(0001) on Si₂N₂O(010) (sinoite structure)", "metal_structure": "hcp", "model": "A clean film on a clean face, at 0 K. It is strained to a common cell with at least six of its atoms to a layer, and never to a smaller one or a multiple of that, even where the two lattices match, so it usually meets the face at many different sites. The work of adhesion is the work to part them, or twice the metal's surface energy if that is less. The contact angle follows from it by the Young–Dupré equation.", "method": "r²SCAN+rVV10 with PAW at 450 eV, in the DFT code. The learned potential PET-MAD searched for the face's reconstruction and the film's placing, and DFT relaxed the lowest that it found, with the ceramic's lower half held and the film's outer layers rigid. There is no dipole correction. Each material's crystal and surface energy, and an insulator's band edges, were calculated once beforehand, and aren't among this design's timed runs.", "check_against_measurements": {"summary": "This method failed its check. The work of adhesion was compared with published wetting, mostly read at second hand. Nearly all is of liquid drops, whose works were divided by 0.78, the median ratio of the liquids' measured tensions to the calculated surface energies. On 27 pairs, changes were 0.65 J/m² off, where 0.45 was allowed and predicting none gives 0.61, and the values were 0.7 J/m² too high on average, perhaps because the measured faces were oxidised. Changes of metal on one crystal were 0.44 off, against 0.70, and changes of crystal 0.92, against 0.36. The angle was not scored, and the height and the barrier are unchecked. Only six of the listed crystals were compared, and no film of Sb, Bi or a compound.", "properties": {}}, "known_limit": "The work to part is the strained film's, while the metal's surface energy is the unstrained one. The contact angle, the cap on the work of adhesion and any interface energy therefore mix the two, and may be biased where the strain changes the film's area by over 5%, as it does in this cell. The size of that bias wasn't calculated.", "work_of_adhesion_J_per_m2": 0.86, "work_to_part_J_per_m2": 0.86, "work_to_part_before_sides_relax_J_per_m2": 1.56, "work_to_part_by_PET_MAD_J_per_m2": 0.5, "given_back_as_sides_relax_J_per_m2": {"film": 0.15, "ceramic": 0.55}, "contact_angle_degrees": 28, "metal_surface_energy_J_per_m2": 0.46, "ceramic_surface_energy_mean_of_both_faces_J_per_m2": 2.42, "first_layer_above_highest_ceramic_atom_angstrom": 2.38, "first_layer_to_nearest_ceramic_atom": {"Cd–N": {"least_angstrom": 2.33, "mean_angstrom": 3.16, "film_atoms": 6, "film_atoms_near_the_least": 2, "near_means_within_angstrom": 0.35}, "Cd–Si": {"least_angstrom": 2.62, "mean_angstrom": 3.37, "film_atoms": 6, "film_atoms_near_the_least": 1, "near_means_within_angstrom": 0.35}, "Cd–O": {"least_angstrom": 2.97, "mean_angstrom": 3.58, "film_atoms": 6, "film_atoms_near_the_least": 1, "near_means_within_angstrom": 0.35}}, "in_the_top_angstrom_of_a_cell_of_the_bare_face": "2 N, 2 O and 2 Si", "area_angstrom2": 43.0, "film_principal_strains": [-0.0045, -0.0578], "angle_as_laid_between_film_shortest_in_plane_bond_and_face_shortest_repeat_degrees": 31.4, "k_mesh": [5, 3, 1], "electron_barrier_with_HSE06_edges_eV": 3.47, "ceramic_HSE06_gap_on_its_mesh_eV": 6.68, "barrier_range_over_the_middle_atoms_eV": 0.38, "barrier_definition": "The bulk's HSE06 conduction edge, lined up on the electrostatic potential at the slab's middle atoms, less the slab's r²SCAN+rVV10 Fermi level. The range is the span of those atoms' line-ups. That span is between single sites of a thin, relaxed slab, and isn't the mean's error. In 173 test designs the innermost atoms alone moved the mean by at most about 0.25 eV.", "bulk_HSE06_and_r2SCAN_edges_seconds_on_16_CPUs": 11, "crystals": ["Si₂N₂O is indexed in Cmc21, with a = 8.867 Å, b = 5.481 Å, c = 4.845 Å, as DFT relaxed it. It started from the Crystallography Open Database's entry 2000185, which PET-MAD relaxed first."], "structure_relaxed_by_PET_MAD": {"cell_angstrom": [[0.0, 4.845, 0.0], [-8.867, 0.0, 0.0], [0.0, 0.0, 29.268]], "elements": ["N", "N", "Si", "Si", "O", "O", "Si", "Si", "N", "N", "N", "N", "Si", "Si", "O", "O", "Si", "Si", "N", "N", "N", "N", "Si", "Si", "O", "O", "Si", "Si", "N", "N", "Cd", "Cd", "Cd", "Cd", "Cd", "Cd", "Cd", "Cd", "Cd", "Cd", "Cd", "Cd", "Cd", "Cd", "Cd", "Cd", "Cd", "Cd", "Cd", "Cd", "Cd", "Cd", "Cd", "Cd"], "positions_angstrom": [[-6.323, 4.122, 5.5], [-2.544, 4.122, 5.5], [-5.902, 2.63, 5.893], [-2.966, 2.63, 5.892], [-4.434, 2.021, 5.568], [-0.0, 4.723, 6.425], [-7.265, 4.827, 6.689], [-1.602, 4.827, 6.689], [-6.849, 1.662, 6.904], [-2.018, 1.662, 6.904], [-1.917, 4.1, 8.267], [-6.95, 4.1, 8.267], [-1.562, 2.424, 8.415], [-7.304, 2.424, 8.415], [0.0, 2.158, 8.77], [-4.452, 4.566, 9.192], [-2.881, 0.001, 9.476], [-6.032, -0.011, 9.531], [-2.543, 1.68, 9.612], [-6.365, 1.672, 9.655], [-6.37, 4.08, 11.062], [-2.454, 4.092, 11.005], [-6.026, 2.401, 11.194], [-2.833, 2.412, 11.157], [-4.414, 2.205, 11.515], [0.059, 4.472, 12.107], [-7.195, 0.001, 12.385], [-1.454, 0.118, 12.06], [-6.861, 1.66, 12.467], [-1.815, 1.699, 12.29], [-3.804, 4.259, 15.224], [-2.313, 6.728, 14.512], [-6.708, 4.254, 14.976], [-5.199, 6.657, 14.234], [-9.744, 4.294, 15.346], [-8.268, 6.746, 14.64], [-5.28, 4.987, 17.995], [-3.801, 7.416, 18.178], [-8.164, 4.995, 18.053], [-6.703, 7.376, 17.344], [-2.305, 5.018, 17.922], [-9.657, 7.42, 18.178], [-3.769, 4.179, 20.983], [-2.291, 6.602, 20.983], [-6.724, 4.179, 20.983], [-5.247, 6.602, 20.983], [-9.68, 4.179, 20.983], [-8.202, 6.602, 20.983], [-5.247, 4.987, 23.768], [-3.769, 7.409, 23.768], [-8.202, 4.987, 23.768], [-6.724, 7.409, 23.768], [-2.291, 4.987, 23.768], [-9.68, 7.409, 23.768]]}, "structure_relaxed_by_DFT": {"cell_angstrom": [[0.0, 4.845, 0.0], [-8.867, 0.0, 0.0], [0.0, 0.0, 29.268]], "elements": ["N", "N", "Si", "Si", "O", "O", "Si", "Si", "N", "N", "N", "N", "Si", "Si", "O", "O", "Si", "Si", "N", "N", "N", "N", "Si", "Si", "O", "O", "Si", "Si", "N", "N", "Cd", "Cd", "Cd", "Cd", "Cd", "Cd", "Cd", "Cd", "Cd", "Cd", "Cd", "Cd", "Cd", "Cd", "Cd", "Cd", "Cd", "Cd", "Cd", "Cd", "Cd", "Cd", "Cd", "Cd"], "positions_angstrom": [[-6.323, 4.122, 5.5], [-2.544, 4.122, 5.5], [-5.902, 2.63, 5.893], [-2.966, 2.63, 5.892], [-4.434, 2.021, 5.568], [-0.0, 4.723, 6.425], [-7.265, 4.827, 6.689], [-1.602, 4.827, 6.689], [-6.849, 1.662, 6.904], [-2.018, 1.662, 6.904], [-1.917, 4.1, 8.267], [-6.95, 4.1, 8.267], [-1.562, 2.424, 8.415], [-7.304, 2.424, 8.415], [0.0, 2.158, 8.77], [-4.459, 4.566, 9.165], [-2.897, 0.003, 9.46], [-6.037, -0.009, 9.535], [-2.528, 1.675, 9.617], [-6.366, 1.674, 9.652], [-6.367, 4.083, 11.054], [-2.444, 4.099, 10.979], [-6.025, 2.406, 11.201], [-2.836, 2.422, 11.163], [-4.408, 2.225, 11.493], [0.076, 4.505, 12.082], [-7.164, 0.002, 12.415], [-1.395, 0.199, 11.905], [-6.821, 1.66, 12.487], [-1.85, 1.703, 12.324], [-3.833, 4.27, 15.237], [-2.338, 6.729, 14.593], [-6.748, 4.226, 14.923], [-5.238, 6.662, 14.319], [-9.758, 4.281, 15.41], [-8.307, 6.706, 14.734], [-5.28, 4.917, 18.0], [-3.787, 7.358, 18.072], [-8.146, 4.922, 18.052], [-6.682, 7.289, 17.228], [-2.301, 4.966, 17.986], [-9.646, 7.358, 18.105], [-3.775, 4.185, 20.87], [-2.298, 6.608, 20.87], [-6.731, 4.185, 20.87], [-5.253, 6.608, 20.87], [-9.687, 4.185, 20.87], [-8.209, 6.608, 20.87], [-5.253, 4.993, 23.656], [-3.775, 7.415, 23.656], [-8.209, 4.993, 23.656], [-6.731, 7.415, 23.656], [-2.298, 4.993, 23.656], [-9.687, 7.415, 23.656]]}, "run_times": ["search of a film's placings with PET-MAD (54 atoms): 55 s on 16 vCPUs (AMD EPYC).", "r²SCAN+rVV10 relaxation of a slab, 5 runs (24 to 54 atoms): 59 to 356 s each on 16 vCPUs (Intel Xeon).", "r²SCAN+rVV10 levels of a slab (54 atoms): 84 s on 16 vCPUs (Intel Xeon)."]}